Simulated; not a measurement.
{"series": "On amorphous Al₂O₃ with 7.2 F per nm², one Al atom takes one I after another", "what_changes": "their number", "about": "These values are gathered from the members' own records, and the series may have further members that aren't given here. A pair of members is compared in the methods that have both. The methods disagree on it if two put it in opposite orders, each by more than any stated margin, and it's otherwise too close to tell if one is within that margin. Signs are counted likewise. A percentage is null where the mean size is within the margin. Agreement between methods doesn't show that they're right.", "quantities": [{"quantity": "the energy to take up the last ligand from its acid, in eV", "methods_and_checks": ["A model of a step in thermal atomic layer etching. Materials and reagents are varied systematically, so this pair needn't be a known or workable etch. Each value is the energy of its equation's right side less the left, so a large positive one is a very unfavourable step. What isn't in square brackets is a gas. Each gas is the one written molecule, though some would condense or form dimers, as those of Al and Ga do strongly. Plane-wave PAW DFT, with no zero-point terms. Learned potentials proposed the structures, r²SCAN+rVV10 converged them, and any other method is a single point on those. RPBE has no dispersion term, so can put a state that dispersion binds, as it does a large adsorbed molecule, far too high. This sort missed our check against the temperatures at which chlorosilanes and TiCl₄ begin to etch fluoride powders, which tests only an order. Over 17 cases, the energy of an atom's whole removal from one flat face in r²SCAN+rVV10 put 28 of 38 like pairs (74%) in the measured order, where the mark was 75% and chance gives 50%. Those cases rest on seven slabs, and no other ligand or sort of surface was tested. With two or more ligands on the atom, one search alone can miss a far lower form. "], "members": [{"member": "1", "note": "[surface] + HI → [Al with 1 I] + HF. The whole face can rebuild to a lower form. Its own record lists a doubt.", "r²SCAN+rVV10": 0.37, "HSE06-D3(BJ)": 0.14, "rev-vdW-DF2": 0.38, "RPBE": 0.46, "ωB97M-V": 0.32}, {"member": "2", "note": "[Al with 1 I] + HI → [Al with 2 I] + HF. The whole face can rebuild to a lower form. Its own record lists a doubt.", "r²SCAN+rVV10": 0.54, "HSE06-D3(BJ)": 0.21, "rev-vdW-DF2": 0.47, "RPBE": 0.47, "ωB97M-V": 0.47}, {"member": "3", "note": "[Al with 2 I] + HI → [Al with 3 I] + HF. With 3 I, the Al atom has moved 2.3 Å from its site, and is already partly removed. By DFT, the surface with 3 I on its Al atom and 3 F fewer is metastable by about 0.7 eV. The whole face can rebuild to a lower form. Its own record lists a doubt.", "r²SCAN+rVV10": 1.12, "HSE06-D3(BJ)": 0.85, "rev-vdW-DF2": 1.02, "RPBE": 1.11, "ωB97M-V": 0.97}], "agreement": {"margin": 0.03, "all methods but RPBE": {"on_each_member's_sign": {"agree": 3, "disagree": 0}, "on_each_pair's_order": {"agree": 3, "disagree": 0}}, "all methods": {"on_each_member's_sign": {"agree": 3, "disagree": 0}, "on_each_pair's_order": {"agree": 2, "disagree": 0, "too_close_to_tell": 1}}, "HSE06-D3(BJ) against r²SCAN+rVV10": {"on_each_member's_sign": {"agree": 3, "disagree": 0}, "on_each_pair's_order": {"agree": 3, "disagree": 0}, "mean_difference": -0.277, "mean_absolute_difference_as_percent_of_the_mean_size": 40.9, "mean_absolute_difference_in_changes_between_members_as_percent_of_their_mean_size": 13.3}, "rev-vdW-DF2 against r²SCAN+rVV10": {"on_each_member's_sign": {"agree": 3, "disagree": 0}, "on_each_pair's_order": {"agree": 3, "disagree": 0}, "mean_difference": -0.0533, "mean_absolute_difference_as_percent_of_the_mean_size": 8.9, "mean_absolute_difference_in_changes_between_members_as_percent_of_their_mean_size": 14.7}, "ωB97M-V against r²SCAN+rVV10": {"on_each_member's_sign": {"agree": 3, "disagree": 0}, "on_each_pair's_order": {"agree": 3, "disagree": 0}, "mean_difference": -0.09, "mean_absolute_difference_as_percent_of_the_mean_size": 13.3, "mean_absolute_difference_in_changes_between_members_as_percent_of_their_mean_size": 13.3}, "RPBE against r²SCAN+rVV10": {"on_each_member's_sign": {"agree": 3, "disagree": 0}, "on_each_pair's_order": {"agree": 2, "disagree": 0, "too_close_to_tell": 1}, "mean_difference": 0.00333, "mean_absolute_difference_as_percent_of_the_mean_size": 8.4, "mean_absolute_difference_in_changes_between_members_as_percent_of_their_mean_size": 21.3}}}, {"quantity": "the energy for the atom to leave with its ligands, in eV", "methods_and_checks": ["A model of a step in thermal atomic layer etching. Materials and reagents are varied systematically, so this pair needn't be a known or workable etch. Each value is the energy of its equation's right side less the left, so a large positive one is a very unfavourable step. What isn't in square brackets is a gas. Each gas is the one written molecule, though some would condense or form dimers, as those of Al and Ga do strongly. Plane-wave PAW DFT, with no zero-point terms. Learned potentials proposed the structures, r²SCAN+rVV10 converged them, and any other method is a single point on those. RPBE has no dispersion term, so can put a state that dispersion binds, as it does a large adsorbed molecule, far too high. This sort missed our check against the temperatures at which chlorosilanes and TiCl₄ begin to etch fluoride powders, which tests only an order. Over 17 cases, the energy of an atom's whole removal from one flat face in r²SCAN+rVV10 put 28 of 38 like pairs (74%) in the measured order, where the mark was 75% and chance gives 50%. Those cases rest on seven slabs, and no other ligand or sort of surface was tested. With two or more ligands on the atom, one search alone can miss a far lower form. "], "members": [{"member": "1", "note": "[Al with 1 I] → [vacancy] + AlF₂I. The whole face can rebuild to a lower form. Its own record lists a doubt.", "r²SCAN+rVV10": 3.27, "HSE06-D3(BJ)": 3.28, "rev-vdW-DF2": 2.73, "RPBE": 1.57, "ωB97M-V": 3.16}, {"member": "2", "note": "[Al with 2 I] → [vacancy] + AlFI₂. The whole face can rebuild to a lower form. Its own record lists a doubt.", "r²SCAN+rVV10": 3.06, "HSE06-D3(BJ)": 3.27, "rev-vdW-DF2": 2.6, "RPBE": 1.38, "ωB97M-V": 3.02}, {"member": "3", "note": "[Al with 3 I] → [vacancy] + AlI₃. With 3 I, the Al atom has moved 2.3 Å from its site, and is already partly removed. By DFT, the surface with 3 I on its Al atom and 3 F fewer is metastable by about 0.7 eV. The whole face can rebuild to a lower form. Its own record lists a doubt.", "r²SCAN+rVV10": 2.25, "HSE06-D3(BJ)": 2.57, "rev-vdW-DF2": 1.9, "RPBE": 0.54, "ωB97M-V": 2.37}], "agreement": {"margin": 0.03, "all methods but RPBE": {"on_each_member's_sign": {"agree": 3, "disagree": 0}, "on_each_pair's_order": {"agree": 2, "disagree": 0, "too_close_to_tell": 1}}, "all methods": {"on_each_member's_sign": {"agree": 3, "disagree": 0}, "on_each_pair's_order": {"agree": 2, "disagree": 0, "too_close_to_tell": 1}}, "HSE06-D3(BJ) against r²SCAN+rVV10": {"on_each_member's_sign": {"agree": 3, "disagree": 0}, "on_each_pair's_order": {"agree": 2, "disagree": 0, "too_close_to_tell": 1}, "mean_difference": 0.18, "mean_absolute_difference_as_percent_of_the_mean_size": 6.3, "mean_absolute_difference_in_changes_between_members_as_percent_of_their_mean_size": 30.4}, "rev-vdW-DF2 against r²SCAN+rVV10": {"on_each_member's_sign": {"agree": 3, "disagree": 0}, "on_each_pair's_order": {"agree": 3, "disagree": 0}, "mean_difference": -0.45, "mean_absolute_difference_as_percent_of_the_mean_size": 15.7, "mean_absolute_difference_in_changes_between_members_as_percent_of_their_mean_size": 18.6}, "ωB97M-V against r²SCAN+rVV10": {"on_each_member's_sign": {"agree": 3, "disagree": 0}, "on_each_pair's_order": {"agree": 3, "disagree": 0}, "mean_difference": -0.01, "mean_absolute_difference_as_percent_of_the_mean_size": 3.1, "mean_absolute_difference_in_changes_between_members_as_percent_of_their_mean_size": 22.5}, "RPBE against r²SCAN+rVV10": {"on_each_member's_sign": {"agree": 3, "disagree": 0}, "on_each_pair's_order": {"agree": 3, "disagree": 0}, "mean_difference": -1.7, "mean_absolute_difference_as_percent_of_the_mean_size": 59.3, "mean_absolute_difference_in_changes_between_members_as_percent_of_their_mean_size": 2.9}}}, {"quantity": "the energy of the whole removal from this site, in eV", "methods_and_checks": ["A model of a step in thermal atomic layer etching. Materials and reagents are varied systematically, so this pair needn't be a known or workable etch. Each value is the energy of its equation's right side less the left, so a large positive one is a very unfavourable step. What isn't in square brackets is a gas. Each gas is the one written molecule, though some would condense or form dimers, as those of Al and Ga do strongly. Plane-wave PAW DFT, with no zero-point terms. Learned potentials proposed the structures, r²SCAN+rVV10 converged them, and any other method is a single point on those. RPBE has no dispersion term, so can put a state that dispersion binds, as it does a large adsorbed molecule, far too high. This sort missed our check against the temperatures at which chlorosilanes and TiCl₄ begin to etch fluoride powders, which tests only an order. Over 17 cases, the energy of an atom's whole removal from one flat face in r²SCAN+rVV10 put 28 of 38 like pairs (74%) in the measured order, where the mark was 75% and chance gives 50%. Those cases rest on seven slabs, and no other ligand or sort of surface was tested. With two or more ligands on the atom, one search alone can miss a far lower form. "], "members": [{"member": "1", "note": "[surface] + HI → [vacancy] + AlF₂I + HF. The whole face can rebuild to a lower form. Its own record lists a doubt.", "r²SCAN+rVV10": 3.64, "HSE06-D3(BJ)": 3.43, "rev-vdW-DF2": 3.11, "RPBE": 2.03, "ωB97M-V": 3.48}, {"member": "2", "note": "[surface] + 2 HI → [vacancy] + AlFI₂ + 2 HF. The whole face can rebuild to a lower form. Its own record lists a doubt.", "r²SCAN+rVV10": 3.96, "HSE06-D3(BJ)": 3.62, "rev-vdW-DF2": 3.45, "RPBE": 2.31, "ωB97M-V": 3.81}, {"member": "3", "note": "[surface] + 3 HI → [vacancy] + AlI₃ + 3 HF. The whole face can rebuild to a lower form. Its own record lists a doubt.", "r²SCAN+rVV10": 4.28, "HSE06-D3(BJ)": 3.77, "rev-vdW-DF2": 3.77, "RPBE": 2.58, "ωB97M-V": 4.12}], "agreement": {"margin": 0.03, "all methods but RPBE": {"on_each_member's_sign": {"agree": 3, "disagree": 0}, "on_each_pair's_order": {"agree": 3, "disagree": 0}}, "all methods": {"on_each_member's_sign": {"agree": 3, "disagree": 0}, "on_each_pair's_order": {"agree": 3, "disagree": 0}}, "HSE06-D3(BJ) against r²SCAN+rVV10": {"on_each_member's_sign": {"agree": 3, "disagree": 0}, "on_each_pair's_order": {"agree": 3, "disagree": 0}, "mean_difference": -0.353, "mean_absolute_difference_as_percent_of_the_mean_size": 8.9, "mean_absolute_difference_in_changes_between_members_as_percent_of_their_mean_size": 46.9}, "rev-vdW-DF2 against r²SCAN+rVV10": {"on_each_member's_sign": {"agree": 3, "disagree": 0}, "on_each_pair's_order": {"agree": 3, "disagree": 0}, "mean_difference": -0.517, "mean_absolute_difference_as_percent_of_the_mean_size": 13.0, "mean_absolute_difference_in_changes_between_members_as_percent_of_their_mean_size": 3.1}, "ωB97M-V against r²SCAN+rVV10": {"on_each_member's_sign": {"agree": 3, "disagree": 0}, "on_each_pair's_order": {"agree": 3, "disagree": 0}, "mean_difference": -0.157, "mean_absolute_difference_as_percent_of_the_mean_size": 4.0, "mean_absolute_difference_in_changes_between_members_as_percent_of_their_mean_size": 1.6}, "RPBE against r²SCAN+rVV10": {"on_each_member's_sign": {"agree": 3, "disagree": 0}, "on_each_pair's_order": {"agree": 3, "disagree": 0}, "mean_difference": -1.65, "mean_absolute_difference_as_percent_of_the_mean_size": 41.8, "mean_absolute_difference_in_changes_between_members_as_percent_of_their_mean_size": 14.1}}}, {"quantity": "the energy to take up the last ligand from another reagent, in eV", "methods_and_checks": ["A model of a step in thermal atomic layer etching. Materials and reagents are varied systematically, so this pair needn't be a known or workable etch. Each value is the energy of its equation's right side less the left, so a large positive one is a very unfavourable step. What isn't in square brackets is a gas. Each gas is the one written molecule, though some would condense or form dimers, as those of Al and Ga do strongly. Plane-wave PAW DFT, with no zero-point terms. Learned potentials proposed the structures, r²SCAN+rVV10 converged them, and any other method is a single point on those. RPBE has no dispersion term, so can put a state that dispersion binds, as it does a large adsorbed molecule, far too high. This sort missed our check against the temperatures at which chlorosilanes and TiCl₄ begin to etch fluoride powders, which tests only an order. Over 17 cases, the energy of an atom's whole removal from one flat face in r²SCAN+rVV10 put 28 of 38 like pairs (74%) in the measured order, where the mark was 75% and chance gives 50%. Those cases rest on seven slabs, and no other ligand or sort of surface was tested. With two or more ligands on the atom, one search alone can miss a far lower form. "], "members": [{"member": "1", "note": "[surface] + SiI₄ → [Al with 1 I] + SiFI₃. The whole face can rebuild to a lower form. Its own record lists a doubt.", "r²SCAN+rVV10": -0.2, "HSE06-D3(BJ)": -0.23, "rev-vdW-DF2": -0.12, "RPBE": -0.02, "ωB97M-V": -0.26}, {"member": "2", "note": "[Al with 1 I] + SiI₄ → [Al with 2 I] + SiFI₃. The whole face can rebuild to a lower form. Its own record lists a doubt.", "r²SCAN+rVV10": -0.03, "HSE06-D3(BJ)": -0.17, "rev-vdW-DF2": -0.03, "RPBE": -0.02, "ωB97M-V": -0.11}, {"member": "3", "note": "[Al with 2 I] + SiI₄ → [Al with 3 I] + SiFI₃. With 3 I, the Al atom has moved 2.3 Å from its site, and is already partly removed. By DFT, the surface with 3 I on its Al atom and 3 F fewer is metastable by about 0.7 eV. The whole face can rebuild to a lower form. Its own record lists a doubt.", "r²SCAN+rVV10": 0.55, "HSE06-D3(BJ)": 0.47, "rev-vdW-DF2": 0.52, "RPBE": 0.63, "ωB97M-V": 0.4}], "agreement": {"margin": 0.03, "all methods but RPBE": {"on_each_member's_sign": {"agree": 2, "disagree": 0, "too_close_to_tell": 1}, "on_each_pair's_order": {"agree": 3, "disagree": 0}}, "all methods": {"on_each_member's_sign": {"agree": 1, "disagree": 0, "too_close_to_tell": 2}, "on_each_pair's_order": {"agree": 2, "disagree": 0, "too_close_to_tell": 1}}, "HSE06-D3(BJ) against r²SCAN+rVV10": {"on_each_member's_sign": {"agree": 2, "disagree": 0, "too_close_to_tell": 1}, "on_each_pair's_order": {"agree": 3, "disagree": 0}, "mean_difference": -0.0833, "mean_absolute_difference_as_percent_of_the_mean_size": 32.1, "mean_absolute_difference_in_changes_between_members_as_percent_of_their_mean_size": 14.7}, "rev-vdW-DF2 against r²SCAN+rVV10": {"on_each_member's_sign": {"agree": 2, "disagree": 0, "too_close_to_tell": 1}, "on_each_pair's_order": {"agree": 3, "disagree": 0}, "mean_difference": 0.0167, "mean_absolute_difference_as_percent_of_the_mean_size": 14.1, "mean_absolute_difference_in_changes_between_members_as_percent_of_their_mean_size": 14.7}, "ωB97M-V against r²SCAN+rVV10": {"on_each_member's_sign": {"agree": 2, "disagree": 0, "too_close_to_tell": 1}, "on_each_pair's_order": {"agree": 3, "disagree": 0}, "mean_difference": -0.0967, "mean_absolute_difference_as_percent_of_the_mean_size": 37.2, "mean_absolute_difference_in_changes_between_members_as_percent_of_their_mean_size": 12.0}, "RPBE against r²SCAN+rVV10": {"on_each_member's_sign": {"agree": 1, "disagree": 0, "too_close_to_tell": 2}, "on_each_pair's_order": {"agree": 2, "disagree": 0, "too_close_to_tell": 1}, "mean_difference": 0.09, "mean_absolute_difference_as_percent_of_the_mean_size": 34.6, "mean_absolute_difference_in_changes_between_members_as_percent_of_their_mean_size": 22.7}}}, {"quantity": "the energy of the whole removal from this site by that reagent, in eV", "methods_and_checks": ["A model of a step in thermal atomic layer etching. Materials and reagents are varied systematically, so this pair needn't be a known or workable etch. Each value is the energy of its equation's right side less the left, so a large positive one is a very unfavourable step. What isn't in square brackets is a gas. Each gas is the one written molecule, though some would condense or form dimers, as those of Al and Ga do strongly. Plane-wave PAW DFT, with no zero-point terms. Learned potentials proposed the structures, r²SCAN+rVV10 converged them, and any other method is a single point on those. RPBE has no dispersion term, so can put a state that dispersion binds, as it does a large adsorbed molecule, far too high. This sort missed our check against the temperatures at which chlorosilanes and TiCl₄ begin to etch fluoride powders, which tests only an order. Over 17 cases, the energy of an atom's whole removal from one flat face in r²SCAN+rVV10 put 28 of 38 like pairs (74%) in the measured order, where the mark was 75% and chance gives 50%. Those cases rest on seven slabs, and no other ligand or sort of surface was tested. With two or more ligands on the atom, one search alone can miss a far lower form. "], "members": [{"member": "1", "note": "[surface] + SiI₄ → [vacancy] + AlF₂I + SiFI₃. The whole face can rebuild to a lower form. Its own record lists a doubt.", "r²SCAN+rVV10": 3.07, "HSE06-D3(BJ)": 3.05, "rev-vdW-DF2": 2.61, "RPBE": 1.54, "ωB97M-V": 2.9}, {"member": "2", "note": "[surface] + 2 SiI₄ → [vacancy] + AlFI₂ + 2 SiFI₃. The whole face can rebuild to a lower form. Its own record lists a doubt.", "r²SCAN+rVV10": 2.82, "HSE06-D3(BJ)": 2.87, "rev-vdW-DF2": 2.45, "RPBE": 1.34, "ωB97M-V": 2.66}, {"member": "3", "note": "[surface] + 3 SiI₄ → [vacancy] + AlI₃ + 3 SiFI₃. The whole face can rebuild to a lower form. Its own record lists a doubt.", "r²SCAN+rVV10": 2.56, "HSE06-D3(BJ)": 2.65, "rev-vdW-DF2": 2.27, "RPBE": 1.13, "ωB97M-V": 2.4}], "agreement": {"margin": 0.03, "all methods but RPBE": {"on_each_member's_sign": {"agree": 3, "disagree": 0}, "on_each_pair's_order": {"agree": 3, "disagree": 0}}, "all methods": {"on_each_member's_sign": {"agree": 3, "disagree": 0}, "on_each_pair's_order": {"agree": 3, "disagree": 0}}, "HSE06-D3(BJ) against r²SCAN+rVV10": {"on_each_member's_sign": {"agree": 3, "disagree": 0}, "on_each_pair's_order": {"agree": 3, "disagree": 0}, "mean_difference": 0.04, "mean_absolute_difference_as_percent_of_the_mean_size": 1.9, "mean_absolute_difference_in_changes_between_members_as_percent_of_their_mean_size": 21.6}, "rev-vdW-DF2 against r²SCAN+rVV10": {"on_each_member's_sign": {"agree": 3, "disagree": 0}, "on_each_pair's_order": {"agree": 3, "disagree": 0}, "mean_difference": -0.373, "mean_absolute_difference_as_percent_of_the_mean_size": 13.3, "mean_absolute_difference_in_changes_between_members_as_percent_of_their_mean_size": 33.3}, "ωB97M-V against r²SCAN+rVV10": {"on_each_member's_sign": {"agree": 3, "disagree": 0}, "on_each_pair's_order": {"agree": 3, "disagree": 0}, "mean_difference": -0.163, "mean_absolute_difference_as_percent_of_the_mean_size": 5.8, "mean_absolute_difference_in_changes_between_members_as_percent_of_their_mean_size": 2.0}, "RPBE against r²SCAN+rVV10": {"on_each_member's_sign": {"agree": 3, "disagree": 0}, "on_each_pair's_order": {"agree": 3, "disagree": 0}, "mean_difference": -1.48, "mean_absolute_difference_as_percent_of_the_mean_size": 52.5, "mean_absolute_difference_in_changes_between_members_as_percent_of_their_mean_size": 19.6}}}]}